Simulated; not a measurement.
{"formula": "Ba12Pd5Cu", "space_group": "C2/m", "property": "Bader charges", "method": {"name": "r²SCAN+rVV10, with Bader's analysis of the density", "program": "our DFT code", "known_error": "In our tests on over 100 crystals, our DFT code's and VASP's mean charges of an element differed by 0.01 e in the median, and by about 0.3 e at most, in perchlorates, where our DFT code's match a calculation with all the electrons."}, "notes": ["Sites are numbered by element in the order of the structure's list, and are given only where an element's atoms differ by 0.05 e or more.", "A Bader charge is not an oxidation state: in a salt it's usually smaller, and in an alloy it also counts how the atoms share the space.", "Our own script averages the atoms' charges, and gives any maximum of the density on a bond between two like atoms of a non-metal or metalloid to those atoms.", "Electrons between the atoms, as in an electride, count as an atom's unless the density has a maximum there."], "values": {"mean_charges_e": {"Ba": 0.79, "Pd": -1.63, "Cu": -1.38}, "charges_of_unlike_sites_e": {"Ba1": 0.74, "Ba2": 0.86, "Ba3": 0.84, "Ba4": 0.75}, "mean_basin_volumes_Å3": {"Ba": 46.7, "Pd": 42.7, "Cu": 41.4}}, "structure": {"cell": {"a": 7.924, "b": 13.726, "c": 15.219, "beta": 79.96}, "sites": [["Ba", "4i", 0.1994, 0, 0.3842], ["Ba", "4i", 0.3723, 0, 0.8844], ["Ba", "8j", 0.1284, 0.1666, 0.114], ["Ba", "8j", 0.2086, 0.3303, 0.3841], ["Pd", "2a", 0, 0, 0], ["Pd", "4g", 0, 0.3339, 0], ["Pd", "4h", 0, 0.1667, 0.5], ["Cu", "2d", 0, 0.5, 0.5]], "relaxed_in": "r²SCAN+rVV10", "starting_structure": "a calculated one from the Alexandria database"}, "ground_state": {"method": "r²SCAN+rVV10", "program": "our DFT code", "energy_above_hull_meV_per_atom": 20, "magnetic_order": "none"}, "run_times": {"this_property": ["Our DFT code, r²SCAN+rVV10 single point with Bader charges (18 atoms, 120 k-points): 54 s on 16 vCPUs (AMD EPYC)."]}}